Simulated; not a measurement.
{"formula": "Fr2TlYI6", "space_group": "Fm-3m", "property": "band gap", "method": {"name": "HSE06, without phonons or spin–orbit coupling, but for the values that name the coupling", "program": "dft", "known_error": "In our tests on ten halides of Tl or Pb, HSE06 without spin–orbit coupling missed the measured gap by 0.3 eV on average, either way."}, "notes": ["The change that spin–orbit coupling makes to the gap is from HSE06 made self-consistent with it.", "In our tests on five halides of Tl or Pb, HSE06's gap with the coupling was 0.4 to 1.0 eV narrower than the measured one.", "The remaining notes are on the crystal's structure and ground state.", "Nearly all the compounds of Fr from which the hull is built are copies of like elements' compounds, so a missing competing phase is likelier than usual."], "values": {"band_gap_eV": 3.75, "gap_type": "direct", "valence_top_at": "L", "conduction_bottom_at": "L", "least_direct_gap_eV": 3.75, "band_gap_with_spin_orbit_eV": 3.44, "least_direct_gap_with_spin_orbit_eV": 3.44}, "structure": {"cell": {"a": 12.57}, "sites": [["Fr", "8c", 0.25, 0.25, 0.25], ["Tl", "4a", 0, 0, 0], ["Y", "4b", 0.5, 0.5, 0.5], ["I", "24e", 0.2616, 0, 0]], "relaxed_in": "r²SCAN+rVV10", "starting_structure": "a guess, made by putting other elements into another crystal's structure, with its cell estimated from like compounds, by learned potentials and a fit to DFT's volumes"}, "ground_state": {"method": "r²SCAN+rVV10", "program": "dft", "energy_above_hull_meV_per_atom": 41, "band_gap_eV": 3.31, "band_gap_with_spin_orbit_eV": 3.04, "magnetic_order": "none"}, "run_times": {"this_property": ["HSE06 single point with band energies (10 atoms, 16 k-points, bands at 2 k-points): 13 s on 32 vCPUs (AMD EPYC).", "HSE06 single point (10 atoms, 2×2×2 k-mesh): 22 s on 16 vCPUs (Intel Xeon).", "HSE06+SOC single point (10 atoms, 2×2×2 k-mesh): 3.6 min on 32 vCPUs (Intel Xeon).", "Together these used 2.1 vCPU-hours."]}}